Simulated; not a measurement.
{"title": "A matched pair for the selective deposition of Ru: Ru(acac)₃, with no inhibitor, on Ru(0001) and on HfO₂", "precursor": "Ru(acac)₃ [tris(acetylacetonato)ruthenium]", "co-reactant": "H₂ [hydrogen]", "series": ["Selective deposition: each precursor, with no inhibitor, on two surfaces. The first is bare Ru(0001), and the second is amorphous HfO₂ with 6.7 OH per nm²", "Selective deposition: Ru(acac)₃ [tris(acetylacetonato)ruthenium], with no inhibitor, on two surfaces. The first is bare Ru(0001), and the second is each member in turn"], "method": "Plane-wave PAW DFT, on periodic slabs. Learned potentials quenched any glass and proposed the poses and paths, and r²SCAN+rVV10 refined the lowest, so it gives the structures, bond lengths and charges. The other functionals' energies are single points on those structures, with hybrids only where the slab has a gap. A lower pose or path may exist, and only a few sorts of first reaction were searched.", "known_errors": "Such calculations failed our test of whether they predict a measured selectivity. A kinetic rule, which we fixed beforehand, turned their energies into a call of growth on one surface, on the other, or with no selectivity. It was right for 22 of 50 published cases (44%), where always saying “no selectivity” is right for 25. Of the 25 selective cases it got 6 and had 3 backwards, and it called 9 of the other 25 selective. Where all the functionals agreed it was right for 19 of 38. On 24 further cases it got 11, as does that same guess. This tests the slabs, the energies and that rule together, and says nothing of any one energy's accuracy. The simpler comparisons of rates that are given here weren't tested themselves, and neither they nor the methods' agreement should be read as a forecast of whether or where a film grows. Each surface is one small, ideal patch, which is taken to stay as it is. A rate is that of the most reactive site that was found, however scarce, so a face with few such sites can seem as reactive as one with many. Steps, grain boundaries, dirt, later reactions, the precursor's decomposition in the gas and the growth of nuclei are left out, so a ratio of first steps' rates isn't a film's selectivity. This method's transition states missed our check against measurements: r²SCAN+rVV10 put 18 of 19, mostly of small molecules on silicon and metals, lower against the gas than experiments do, and was off by 0.38 eV on average (76% of their mean size, or 3.7 decades in a rate at 250 °C), and rev-vdW-DF2 by 0.30 eV (59%). A second check judged r²SCAN+rVV10's mean errors by pass marks that we fixed beforehand. Its measurements are mostly of small molecules, and its desorptions mostly of weakly bound ones, near 200 K. The 55 free-energy barriers to desorption from metals were 22% off, mostly too high, which passes, but is no better than guessing one value for all (rev-vdW-DF2 was 30% off, mostly too low, and misses). Without Au and Ag r²SCAN+rVV10's error is 32%, which would miss. The 31 on bare oxides and graphite were 18% off, which passes (rev-vdW-DF2 was 29% off, and misses). The 20 prefactors of desorption were 1.5 decades off, mostly too high, which only just passes, but is no better than guessing one value for all. The 16 free-energy barriers to a first reaction on metals were 26% off, mostly too low, which misses (rev-vdW-DF2 was 26% off, mostly too low, and misses). The 14 free-energy barriers to a layer's decomposition on metals were 51% off, mostly too high, which misses, and is no better than guessing one value for all (rev-vdW-DF2 was 50% off, and misses). The worst was four times too high, in a perfect layer that left its fragments no free site, and 3 more layers gave no value. The 10 chances that a precursor reacts at a collision were 4.2 decades off, too high in 8, which misses, and is no better than guessing one value for all (rev-vdW-DF2 was 4.0 decades off, too high in 8, and misses). About half of those references are our estimates from the dose that saturates a face, whereas the calculation is for its best site. The 12 chances that H₂ or CH₄ reacts at a collision with a metal were 1.6 decades off, too high in 12, which passes (rev-vdW-DF2 was 1.0 decades off, too high in 10, and passes). The 43 full layers' densities were 27% off, which misses. On metals the outcome was right for 42 of 43 molecules that react on heating, and 18 of 27 that leave whole, which misses. Another 5 of its slowest cases hadn't ended. No rate was checked for a precursor of Mo, Ru or Hf, on a native oxide, or for any precursor on a layer.", "definitions": "Energies are electronic ones, in eV, with no zero-point term. A binding energy, a top and a reaction energy count from the surface and the molecule apart, and are negative where they lie lower. A reaction's top is its highest saddle, or what stands in for one, and its products may lie higher still. Its barrier is that top above the whole molecule's bound state, as it's given. No barrier was searched between that state and the gas or a path's start, so the desorption barrier is taken as the binding's size. A reaction's values are those of the site where its path was followed, and its product may lie lower at another. A table of the fastest reaction's rates takes each method's own fastest at each temperature. A star marks what is bound to the surface, and ·H a molecule or ligand that has taken up a hydrogen.", "rates": {"about": "Rates are by transition-state theory, from each named method's energies on r²SCAN+rVV10's structures, with a value for each temperature. The spread is the range of the methods' logarithms. rev-vdW-DF2 and optB88-vdW are close kin, so their agreement shows little. Gases are ideal, with their translation, rigid rotation, symmetry number and spin. Calculated vibrations are r²SCAN+rVV10's harmonic ones, of the whole molecule and of the surface's light atoms that it engages. A small imaginary one counts as real, and any under 50 cm⁻¹ is raised to that. Every site is taken to cover 0.2 nm², to match the calculated one, to ignore its neighbours and to trap each molecule that strikes it while it's empty. Desorption follows from that by detailed balance. “At once” marks a constant over kT/h, about 10¹³ s⁻¹, where this theory fails and no spread is given. A reaction's rate is how fast an unreacted site is converted for good, if that were its only reaction. A product can fall back until its by-product leaves, or until a further step uses it up, which is assumed to take a second. Only the time that a site spends unreacted is counted, so a rate can exceed that step's. An H atom that splits off an arriving molecule on a metal is assumed not to return. The rate includes the wait for a molecule, so it can't exceed the collisions, and methods that all reach that limit may still differ on the barrier. Tunnelling, other conformers and a weakly bound molecule's free gliding are left out, so the spread isn't the whole error. These are single steps on an ideal face, and not rates of growth.", "celsius": [150, 250, 350], "pressures_Pa": {"precursor": 10, "co-reactant": 100}}, "surfaces": {"Ru(0001)": {"is": "bare Ru(0001)", "work_function_eV": {"r²SCAN+rVV10": 5.14}}, "HfO₂": {"is": "amorphous HfO₂ with 6.7 OH per nm²", "note": "This is one patch of 1.2 nm² of one glass, whose sites differ from each other and from other patches'.", "slab's_band_edges_from_the_vacuum_eV": {"r²SCAN+rVV10": {"highest_filled": -5.68, "lowest_empty": -1.39}, "HSE06-D3(BJ)": {"highest_filled": -6.37, "lowest_empty": -1.07}}}}, "precursor_on_the_clean_surfaces": {"Ru(0001)": {"cell": "1.57 nm², 100 atoms before the gas, 3×3 k-points and 540 eV", "doubts": ["Some of these results are doubtful; see the notes after them."], "whole_molecule": {"held_by": "3 bonds between its Ru and the face's Ru, 5 bonds between its O and the face's Ru and 4 bonds between its C and the face's Ru", "shortest_distances_Å": {"its Ru to the face's Ru": 2.56, "its O to the face's Ru": 2.08, "its C to the face's Ru": 2.2}, "its_most_stretched_bond": "Ru–O, by 118%", "bader_charge_of_the_bound_molecule_e": -1.38, "binding_energy_eV": {"r²SCAN+rVV10": -4.89, "rev-vdW-DF2": -4.02, "optB88-vdW": -3.92, "spread": "0.97 eV (20%)"}, "vibrations": "calculated", "desorption": {"log10_prefactor_per_second_at_250_C": 22.9, "log10_rate_constant_per_second": {"r²SCAN+rVV10": [-36.3, -24.9, -17.3], "rev-vdW-DF2": [-26.0, -16.6, -10.3], "optB88-vdW": [-24.7, -15.5, -9.4], "spread": [11.6, 9.4, 7.9]}}}, "fastest_reaction_by_r²SCAN+rVV10_at_250_C": {"equation": "Ru(acac)₃ → C₁₅H₂₀O₆Ru* + H*, by C–H scission", "doubts": ["Some of these results are doubtful; see the notes after them."], "sort": "scission of one of its C–H bonds", "lengths_at_its_top_Å": {"C–H, parting": 1.4}, "bader_charge_of_the_gas's_atoms_at_its_end_e": -1.54, "vibrations": "calculated", "log10_prefactor_per_second_at_250_C": 12.4, "notes_on_the_results": {"doubts": ["By r²SCAN+rVV10 at 250 °C its H could return within a second, so its rate holds only if that H is carried off.", "Its reaction energy is that of a lower form of the product, to which no way was calculated."]}}, "other_reactions": [{"equation": "Ru(acac)₃ → Ru(acac)₂* + acac*", "doubts": ["Some of these results are doubtful; see the notes after them."], "notes_on_the_results": {"doubts": ["At 250 °C its product mostly falls back.", "Its saddle is that of one stage of the reaction, and wasn't joined to the reactants and the product, so a higher one may lie on the way.", "On its path the molecule comes near its periodic image, so the values include that contact."]}}], "notes_on_the_results": {"doubts": ["The bound molecule comes within 2.9 Å of its periodic image, so its energy includes that contact.", "The bound molecule has a bond far longer than in the gas (Ru–O, by 118%), so it's only loosely called whole. Its binding, and the barriers that count from it, are those of a molecule that has already opened or partly come apart."]}}, "HfO₂": {"cell": "2.39 nm², 210 atoms before the gas, 1×1 k-points and 540 eV", "whole_molecule": {"held_by": "2 hydrogen bonds between its O and the face's H", "shortest_distances_Å": {"its O to the face's H": 1.68}, "bader_charge_of_the_bound_molecule_e": 0.03, "binding_energy_eV": {"r²SCAN+rVV10": -1.56, "rev-vdW-DF2": -1.19, "optB88-vdW": -1.68, "HSE06-D3(BJ)": -1.85, "spread": "0.66 eV (42%)"}, "vibrations": "calculated", "desorption": {"log10_prefactor_per_second_at_250_C": 20.9, "log10_rate_constant_per_second": {"r²SCAN+rVV10": [3.5, 6.9, 9.1], "rev-vdW-DF2": [7.9, 10.4, 12.1], "optB88-vdW": [2.1, 5.7, 8.1], "HSE06-D3(BJ)": [0.1, 4.1, 6.8], "spread": [7.8, 6.3, 5.3]}}}, "fastest_reaction_by_r²SCAN+rVV10_at_250_C": {"equation": "O–H* + Ru(acac)₃ → O–Ru(acac)₂* + Hacac", "sort": "exchange of its acac with the face's O–H", "lengths_at_its_top_Å": {"O–H, parting": 0.98, "H–O, forming": 1.65, "Ru–O, forming": 2.56}, "reaction_energy_with_the_by_product_in_the_gas_eV": {"r²SCAN+rVV10": -0.49, "rev-vdW-DF2": -0.3, "optB88-vdW": -0.49, "HSE06-D3(BJ)": -0.76, "spread": "0.46 eV (94%)"}, "desorption_barrier_of_the_by_product_eV": {"r²SCAN+rVV10": 0.45, "rev-vdW-DF2": 0.27, "optB88-vdW": 0.57, "HSE06-D3(BJ)": 0.25, "spread": "0.32 eV (71%)"}, "vibrations": "calculated", "log10_prefactor_per_second_at_250_C": 12.8}, "other_reactions": [{"equation": "Ru(acac)₃ → Ru(acac)₂* + acac*", "doubts": ["Its top is the highest structure on the lowest way through all that DFT's search calculated, and may be no true saddle.", "Some of these results are doubtful; see the notes after them."], "notes_on_the_results": {"doubts": ["At 250 °C its product mostly falls back.", "A stretch of that way, between two like minima, has no located saddle, and a higher one may lie there."]}}]}}, "co_reactant_on_the_clean_surface": {"Ru(0001)": {"cell": "1.01 nm², 64 atoms before the gas, 3×3 k-points and 510 eV", "doubts": ["Some of these results are doubtful; see the notes after them."], "whole_molecule": {"held_by": "2 bonds between its H and the face's Ru", "shortest_distances_Å": {"its H to the face's Ru": 1.7}, "its_most_stretched_bond": "H–H, by 28%", "bader_charge_of_the_bound_molecule_e": -0.07, "binding_energy_eV": {"r²SCAN+rVV10": -0.68, "rev-vdW-DF2": -0.51, "optB88-vdW": -0.43, "spread": "0.25 eV (37%)"}, "vibrations": "calculated", "desorption": {"log10_prefactor_per_second_at_250_C": 14.7, "log10_rate_constant_per_second": {"r²SCAN+rVV10": [7.1, 8.5, 9.5], "rev-vdW-DF2": [9.1, 10.2, 10.9], "optB88-vdW": [10.1, 11.0, 11.6], "spread": [3.0, 2.5, 2.1]}}}, "fastest_reaction_by_r²SCAN+rVV10_at_250_C": {"equation": "H₂ → H* + H*", "doubts": ["Some of these results are doubtful; see the notes after them."], "sort": "scission of its H–H bond", "lengths_at_its_top_Å": {"H–H, parting": 1.17}, "bader_charge_of_the_gas's_atoms_at_its_end_e": -0.56, "barrier_eV": {"r²SCAN+rVV10": 0.02, "rev-vdW-DF2": 0.03, "optB88-vdW": 0.04, "spread": "0.02 eV"}, "top_eV": {"r²SCAN+rVV10": -0.66, "rev-vdW-DF2": -0.48, "optB88-vdW": -0.38, "spread": "0.28 eV (42%)"}, "reaction_energy_eV": {"r²SCAN+rVV10": -1.38, "rev-vdW-DF2": -1.17, "optB88-vdW": -1.04, "spread": "0.34 eV (25%)"}, "vibrations": "calculated", "notes_on_the_results": {"doubts": ["By r²SCAN+rVV10 at 250 °C its H could return within a second, so its rate holds only if that H is carried off."]}}, "log10_rate_of_the_fastest_reaction_per_site_per_second": {"r²SCAN+rVV10": [6.3, 6.2, 6.2], "rev-vdW-DF2": [6.3, 6.2, 6.2], "optB88-vdW": [6.3, 6.2, 6.2], "spread": [0.0, 0.0, 0.0]}, "notes_on_the_results": {"doubts": ["The bound molecule has a bond far longer than in the gas (H–H, by 28%), so it's only loosely called whole."]}}}, "co_reactant_on_what_the_precursor_leaves_at_250_C": {"HfO₂": {"the_fragment": "It's the product of O–H* + Ru(acac)₃ → O–Ru(acac)₂* + Hacac. The fragment is taken as given. By r²SCAN+rVV10 at 250 °C and 10 Pa it forms at 10^-2.5 s⁻¹ for each site. An atom that is called the face's may be the fragment's.", "cell": "2.39 nm², 238 atoms before the gas, 1×1 k-points and 540 eV", "whole_molecule": {"held_by": "no bond or hydrogen bond, going by distances", "shortest_distances_Å": {"its H to the face's O": 2.78}, "bader_charge_of_the_bound_molecule_e": 0.0, "binding_energy_eV": {"r²SCAN+rVV10": -0.08, "rev-vdW-DF2": -0.08, "optB88-vdW": -0.11, "HSE06-D3(BJ)": -0.1, "spread": "0.03 eV"}, "vibrations": "calculated", "desorption": {"log10_prefactor_per_second_at_250_C": 12.7, "log10_rate_constant_per_second": {"r²SCAN+rVV10": [12.8, 12.8, 12.8], "rev-vdW-DF2": [12.8, 12.8, 12.8], "optB88-vdW": [12.5, 12.6, 12.6], "HSE06-D3(BJ)": [12.6, 12.6, 12.6], "spread": [0.3, 0.2, 0.2]}}}, "fastest_reaction_by_r²SCAN+rVV10_at_250_C": {"equation": "Ru(acac)₂* + H₂ → RuH(acac)* + Hacac", "sort": "transfer of its hydrogen to the fragment's acac", "lengths_at_its_top_Å": {"H–H, parting": 0.77, "H–O, forming": 2.31, "Ru–H, forming": 2.07}, "barrier_eV": {"r²SCAN+rVV10": 1.17, "rev-vdW-DF2": 1.24, "optB88-vdW": 1.23, "HSE06-D3(BJ)": 1.2, "spread": "0.07 eV (6%)"}, "top_eV": {"r²SCAN+rVV10": 1.09, "rev-vdW-DF2": 1.16, "optB88-vdW": 1.12, "HSE06-D3(BJ)": 1.1, "spread": "0.07 eV (6%)"}, "reaction_energy_with_the_by_product_in_the_gas_eV": {"r²SCAN+rVV10": 0.96, "rev-vdW-DF2": 0.94, "optB88-vdW": 1.07, "HSE06-D3(BJ)": 0.77, "spread": "0.30 eV (31%)"}, "desorption_barrier_of_the_by_product_eV": {"r²SCAN+rVV10": 0.2, "rev-vdW-DF2": 0.11, "optB88-vdW": 0.22, "HSE06-D3(BJ)": 0.1, "spread": "0.12 eV (60%)"}, "vibrations": "calculated", "log10_prefactor_per_second_at_250_C": 11.1}, "log10_rate_of_the_fastest_reaction_per_site_per_second": {"r²SCAN+rVV10": [-9.4, -6.8, -5.0], "rev-vdW-DF2": [-10.2, -7.4, -5.5], "optB88-vdW": [-9.8, -7.1, -5.2], "HSE06-D3(BJ)": [-9.5, -6.8, -5.0], "spread": [0.8, 0.6, 0.5]}}}, "comparison": {"about": "These are calculated steps on ideal slabs, and no forecast of whether or where a film grows, even where the methods agree. A rule that we built on such steps called 22 of 50 published cases of selective deposition rightly (44%), where always saying “no selectivity” gets 25. What follows comes from the same states as the rates above. The precursor's uptake is how often an empty site gains it for at least a second. Where the bound molecule stays that long, every collision is assumed to count, less any that a calculated saddle before that state turns back. Otherwise it's the collisions times the chance of its likeliest reaction that leaves its central atom there. It has a range where a product can fall back or carry that atom off, or where the whole molecule, if it ignored its neighbours, would fill most sites but leaves within a second, as the further step that uses that state up takes a second or no time. Where r²SCAN+rVV10 has a by-product leave within that second, its calculated exit is the further step, and gives no range.", "log10_of_the_precursor's_uptake_on_Ru(0001)_over_that_on_HfO₂": {"r²SCAN+rVV10": ["0.0 to 6.2", 6.6, 6.8], "rev-vdW-DF2": [10.6, 10.1, 9.8], "optB88-vdW": ["0.0 to 4.9", 5.5, 6.0], "spread": [10.6, 4.6, 3.8]}, "at_250_C": "By r²SCAN+rVV10, on Ru(0001) the precursor binds by 4.9 eV and stays, and is assumed to be taken up at every collision, which is an upper limit, as any barrier on its way in is left out. On Ru(0001) its bound state already has a bond far longer than in the gas, and so is partly reacted. On HfO₂ the precursor is taken up by reacting (O–H* + Ru(acac)₃ → O–Ru(acac)₂* + Hacac), at about 10^-3 s⁻¹. Its calculated uptake is at least tenfold faster on Ru(0001) by all 3 methods."}}